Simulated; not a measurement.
{"formula": "Ra2AcAg5S6", "space_group": "C2/m", "property": "relaxed structure and formation energy", "method": {"name": "r²SCAN+rVV10", "program": "dft", "known_error": "On compounds with a large volume per atom in our tests, it missed measured formation enthalpies by 0.06 eV per atom and volumes by 1.7% on average."}, "notes": ["A learned potential took the relaxation's first steps, and DFT finished it. No distortion of lower symmetry was looked for, except any that an order of spins or orbitals brings, so the crystal may be unstable against one.", "The values with spin–orbit coupling rest on a further run, with no atom moved. All the others leave it out.", "The hull is built from a list of measured and predicted phases of these elements, in the same method. Most of those were relaxed by a learned potential and then loosely by DFT, which in a few left the potential's cell as it was.", "In our tests the cohesive energies of 22 transition metals missed by 0.4 eV per atom on average, and a compound carries its elements' errors in proportion.", "A label such as Ag1 counts that element's sites, in the structure's order.", "Our list of phases has no other structure of this formula, so none was compared.", "Nearly all the compounds of Ra from which the hull is built are copies of like elements' compounds, so a missing competing phase is likelier than usual.", "Radium and actinium have no stable isotopes, so this crystal is radioactive.", "r²SCAN+rVV10 puts Cu's and Ag's filled d levels too high, so such a compound's gap is typically 0.6 to 1.1 eV too narrow, and can close."], "structure": {"cell": {"a": 14.063, "b": 4.364, "c": 11.252, "beta": 93.09}, "sites": [["Ag", "2a", 0, 0, 0], ["Ag", "4i", 0.0265, 0, 0.2517], ["Ag", "4i", 0.3638, 0, 0.0327], ["Ra", "4i", 0.2464, 0, 0.719], ["Ac", "2d", 0, 0.5, 0.5], ["S", "4i", 0.1365, 0, 0.4449], ["S", "4i", 0.16, 0, 0.0893], ["S", "4i", 0.4241, 0, 0.2497]], "relaxed_in": "r²SCAN+rVV10", "before_relaxation": {"source": "a guess, made by putting other elements into another crystal's structure, with its cell estimated from like compounds, by learned potentials and a fit to DFT's volumes", "space_group": "C2/m", "cell": {"a": 14.281, "b": 4.37, "c": 11.454, "beta": 94.76}, "sites": [["Ag", "2a", 0, 0, 0], ["Ag", "4i", 0.021, 0, 0.2484], ["Ag", "4i", 0.356, 0, 0.0319], ["Ra", "4i", 0.2464, 0, 0.7058], ["Ac", "2d", 0, 0.5, 0.5], ["S", "4i", 0.1342, 0, 0.444], ["S", "4i", 0.1574, 0, 0.094], ["S", "4i", 0.4213, 0, 0.2481]]}}, "values": {"formation_energy_eV_per_atom": -1.227, "energy_above_hull_meV_per_atom": 0, "cohesive_energy_eV_per_atom": 4.19, "band_gap_eV": 1.75, "gap_is_direct": true, "least_direct_gap_eV": 1.75, "density_g_per_cm3": 6.79, "volume_Å3_per_atom": 24.63, "magnetic_order": "none", "formation_energy_with_spin_orbit_eV_per_atom": -1.224, "band_gap_with_spin_orbit_eV": 1.74, "least_direct_gap_with_spin_orbit_eV": 1.74, "dimensions_of_bonding": 3, "is_polar": false, "nearest_neighbours_Å": {"Ag–S": 2.41, "Ac–S": 2.96, "Ra–S": 3.28}, "neighbours": {"Ag1": "2 S at 2.41 Å (180° apart) and 6 Ag (2 at 2.84 and 4 at 2.94 Å)", "Ag2": "4 S (1 at 2.60, 2 at 2.61 and 1 at 2.69 Å), 1 Ag at 2.84 Å and 2 Ac at 3.58 Å [AgS₄ tetrahedron, angles 99 to 113°]", "Ag3": "4 S (1 at 2.54, 2 at 2.59 and 1 at 2.97 Å) and 2 Ag at 2.94 Å [AgS₄, with angles of 91, 94, 115 and 122°]", "Ra": "7 S at 3.28 to 3.38 Å", "Ac": "6 S (2 at 2.96 and 4 at 2.99 Å) and 4 Ag at 3.58 Å [AcS₆ octahedron, angles 86 to 94°]", "S1": "1 Ag at 2.60 Å, 2 Ac at 2.99 Å and 3 Ra (2 at 3.35 and 1 at 3.38 Å)", "S2": "5 Ag at 2.41 to 2.97 Å and 2 Ra at 3.29 Å", "S3": "3 Ag (1 at 2.54 and 2 at 2.61 Å), 1 Ac at 2.96 Å and 2 Ra at 3.28 Å"}, "shortest_distances_of_other_pairs_Å": {"Ag–Ra": 3.82}, "lowest_mixture_of_other_formulas": [{"formula": "RaAg2S2", "space_group": "Pnma", "share_of_atoms": 0.714, "formation_energy_eV_per_atom": -1.022, "structure_is_by_analogy": true}, {"formula": "AcAgS2", "space_group": "P2_1/c", "share_of_atoms": 0.286, "formation_energy_eV_per_atom": -1.686, "structure_is_from": "Alexandria"}], "energy_above_that_mixture_meV_per_atom": -15}, "notes_on_the_results": {"notes": ["Through its 2 S, Ag1 shares corners with 8 Ag (Ag–S–Ag 67 to 143°) and 4 Ra. Through its 4 S, Ag2 shares edges with 3 Ra and 2 Ac, and corners with 8 Ag (Ag–S–Ag 67 to 150°) and 3 Ra. Through its 4 S, Ag3 shares edges with 2 Ag and 3 Ra, and corners with 10 Ag (Ag–S–Ag 72 to 150°), 2 Ra and 1 Ac. Through its 7 S, Ra shares faces with 2 Ra, edges with 6 Ag, 2 Ra and 3 Ac, and corners with 7 Ag and 2 Ac. Through its 6 S, Ac shares edges with 4 Ag, 6 Ra and 2 Ac, and corners with 2 Ag and 4 Ra.", "The formation energy is relative to fcc Ag, bcc Ra, fcc Ac and orthorhombic S₈.", "The relaxed crystal is itself among the listed phases, one built by analogy with a form of Ba₂LaAg₅S₆.", "No moments survive from a start with parallel spins.", "The band gap is direct, at Γ."]}, "run_times": {"relaxation_and_ground_state": ["The learned potential PET-MAD, first guess at the structure, which DFT may not use (14 atoms): 10 s on 4 vCPUs (Intel Xeon).", "r²SCAN+rVV10 single point, 2 runs (14 atoms, 24 k-points): 61 s and 3.0 min (spin-polarised) on 4 vCPUs (Intel Xeon).", "r²SCAN+rVV10 single point (14 atoms, 120 k-points): 37 s on 16 vCPUs (Intel Xeon).", "r²SCAN+rVV10 relaxation (14 atoms, 24 k-points, 9 steps): 2.0 min on 16 vCPUs (Intel Xeon).", "r²SCAN+rVV10 single point with band energies (14 atoms, 36 k-points, bands at 62 k-points): 13 s on 16 vCPUs (AMD EPYC).", "r²SCAN+rVV10 single point with band energies (14 atoms, 36 k-points, bands at 5 k-points): 70 s on 4 vCPUs (Intel Xeon).", "r²SCAN+rVV10+SOC single point with band energies (14 atoms, 24 k-points, bands at 9 k-points): 66 s on 16 vCPUs (Intel Xeon).", "Together these used 84 vCPU-minutes."]}}